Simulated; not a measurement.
{"formula": "La2Au3Al", "space_group": "Fmmm", "property": "Bader charges", "method": {"name": "r²SCAN, with Bader's analysis of the density", "program": "our DFT code", "known_error": "In our tests on over 100 crystals, our DFT code's and VASP's mean charges of an element differed by 0.01 e in the median, and by about 0.3 e at most, in perchlorates, where our DFT code's match a calculation with all the electrons."}, "notes": ["A Bader charge is not an oxidation state: in a salt it's usually smaller, and in an alloy it also counts how the atoms share the space.", "Our own script averages the atoms' charges, and gives any maximum of the density on a bond between two like atoms of a non-metal or metalloid to those atoms.", "Electrons between the atoms, as in an electride, count as an atom's unless the density has a maximum there.", "The values leave out spin–orbit coupling."], "caution": "The crystal's structure or ground state is in some doubt; see the notes after the results.", "values": {"mean_charges_e": {"La": 1.59, "Au": -1.42, "Al": 1.09}, "mean_basin_volumes_Å3": {"La": 22.0, "Au": 29.1, "Al": 13.4}}, "structure": {"cell": {"a": 7.652, "b": 9.327, "c": 16.239}, "sites": [["La", "8f", 0.25, 0.25, 0.25], ["La", "8g", 0.2376, 0, 0], ["Au", "8i", 0, 0, 0.1751], ["Au", "16m", 0, 0.2359, 0.4135], ["Al", "8i", 0, 0, 0.3342]], "relaxed_in": "r²SCAN", "starting_structure": "a calculated one from the Alexandria database"}, "ground_state": {"method": "r²SCAN", "program": "our DFT code", "energy_above_hull_meV_per_atom": 31, "magnetic_order": "none"}, "notes_on_the_results": {"notes": ["The remaining notes are on the crystal's structure and ground state.", "Another structure of this formula, one from OQMD in space group Pmm2, lies 23 meV per atom below the crystal."]}, "run_times": {"this_property": ["Our DFT code, r²SCAN single point with Bader charges (12 atoms, 297 k-points): 1.8 min on 4 vCPUs (Intel Xeon)."]}}